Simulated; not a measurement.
{"formula": "C7H15NO3", "space_group": "P2_1", "property": "electric field gradients and quadrupole couplings", "method": {"name": "r²SCAN+rVV10", "program": "dft", "known_error": "In our tests on 74 crystals, 83 quadrupole couplings of various elements lay typically 10% from the measured ones, and within 25% four times in five, though small ones can be far off."}, "notes": ["The gradients are for atoms at rest. Vzz is the tensor's principal value of largest size. A coupling is the size of eQVzz/h, for the isotope's tabulated quadrupole moment Q (Stone, IAEA, INDC(NDS)-0833, 2021). A site's number counts its element's sites in the structure's order.", "Our tests had no ²H, and no ¹⁴N in a molecule. Where water or a CH₃, NH₃ or NH₄ group turns, a measured coupling is an average, and can be far smaller.", "The remaining notes are on the crystal's structure and ground state.", "In a crystal of molecules, the gap in r²SCAN+rVV10 was typically 35 to 45% narrower than by G₀W₀ in our tests."], "caution": "Some of these results are doubtful; see the notes after them.", "values": {"sites": {"C1": {"Vzz_1e21_V_per_m2": 4.27, "asymmetry": 0.1}, "C2": {"Vzz_1e21_V_per_m2": 3.84, "asymmetry": 0.25}, "C3": {"Vzz_1e21_V_per_m2": 2.98, "asymmetry": 0.4}, "C4": {"Vzz_1e21_V_per_m2": -0.5, "asymmetry": 0.69}, "C5": {"Vzz_1e21_V_per_m2": 4.25, "asymmetry": 0.19}, "C6": {"Vzz_1e21_V_per_m2": 4.11, "asymmetry": 0.15}, "C7": {"Vzz_1e21_V_per_m2": 4.19, "asymmetry": 0.11}, "H1": {"Vzz_1e21_V_per_m2": 2.53, "asymmetry": 0.06, "isotope": "2H", "quadrupole_coupling_size_MHz": 0.175, "highest_NQR_line_MHz": 0.134}, "H2": {"Vzz_1e21_V_per_m2": 2.6, "asymmetry": 0.08, "isotope": "2H", "quadrupole_coupling_size_MHz": 0.18, "highest_NQR_line_MHz": 0.139}, "H3": {"Vzz_1e21_V_per_m2": 2.64, "asymmetry": 0.1, "isotope": "2H", "quadrupole_coupling_size_MHz": 0.183, "highest_NQR_line_MHz": 0.142}, "H4": {"Vzz_1e21_V_per_m2": 2.59, "asymmetry": 0.05, "isotope": "2H", "quadrupole_coupling_size_MHz": 0.179, "highest_NQR_line_MHz": 0.137}, "H5": {"Vzz_1e21_V_per_m2": 2.85, "asymmetry": 0.2, "isotope": "2H", "quadrupole_coupling_size_MHz": 0.197, "highest_NQR_line_MHz": 0.157}, "H6": {"Vzz_1e21_V_per_m2": 2.7, "asymmetry": 0.06, "isotope": "2H", "quadrupole_coupling_size_MHz": 0.186, "highest_NQR_line_MHz": 0.143}, "H7": {"Vzz_1e21_V_per_m2": 2.69, "asymmetry": 0.02, "isotope": "2H", "quadrupole_coupling_size_MHz": 0.186, "highest_NQR_line_MHz": 0.14}, "H8": {"Vzz_1e21_V_per_m2": 2.69, "asymmetry": 0.11, "isotope": "2H", "quadrupole_coupling_size_MHz": 0.186, "highest_NQR_line_MHz": 0.145}, "H9": {"Vzz_1e21_V_per_m2": 2.72, "asymmetry": 0.08, "isotope": "2H", "quadrupole_coupling_size_MHz": 0.188, "highest_NQR_line_MHz": 0.145}, "H10": {"Vzz_1e21_V_per_m2": 2.75, "asymmetry": 0.07, "isotope": "2H", "quadrupole_coupling_size_MHz": 0.19, "highest_NQR_line_MHz": 0.146}, "H11": {"Vzz_1e21_V_per_m2": 2.56, "asymmetry": 0.09, "isotope": "2H", "quadrupole_coupling_size_MHz": 0.177, "highest_NQR_line_MHz": 0.137}, "H12": {"Vzz_1e21_V_per_m2": 2.76, "asymmetry": 0.03, "isotope": "2H", "quadrupole_coupling_size_MHz": 0.191, "highest_NQR_line_MHz": 0.145}, "H13": {"Vzz_1e21_V_per_m2": 2.59, "asymmetry": 0.1, "isotope": "2H", "quadrupole_coupling_size_MHz": 0.179, "highest_NQR_line_MHz": 0.138}, "H14": {"Vzz_1e21_V_per_m2": 2.47, "asymmetry": 0.08, "isotope": "2H", "quadrupole_coupling_size_MHz": 0.171, "highest_NQR_line_MHz": 0.131}, "H15": {"Vzz_1e21_V_per_m2": 2.66, "asymmetry": 0.09, "isotope": "2H", "quadrupole_coupling_size_MHz": 0.184, "highest_NQR_line_MHz": 0.142}, "O1": {"Vzz_1e21_V_per_m2": -12.0, "asymmetry": 0.69, "isotope": "17O", "quadrupole_coupling_size_MHz": 7.41, "highest_NQR_line_MHz": 2.07}, "O2": {"Vzz_1e21_V_per_m2": -14.1, "asymmetry": 0.31, "isotope": "17O", "quadrupole_coupling_size_MHz": 8.72, "highest_NQR_line_MHz": 2.57}, "O3": {"Vzz_1e21_V_per_m2": 16.0, "asymmetry": 0.93, "isotope": "17O", "quadrupole_coupling_size_MHz": 9.89, "highest_NQR_line_MHz": 2.65}, "N": {"Vzz_1e21_V_per_m2": -0.117, "asymmetry": 0.97, "isotope": "14N", "quadrupole_coupling_size_MHz": 0.058, "highest_NQR_line_MHz": 0.058}}}, "structure": {"cell": {"a": 7.494, "b": 5.676, "c": 9.286, "beta": 98.31}, "sites": [["C", "2a", 0.0828, 0.0021, 0.1335], ["C", "2a", 0.1783, 0.0259, 0.7133], ["C", "2a", 0.209, 0, 0.4454], ["C", "2a", 0.2724, 0.9055, 0.5983], ["C", "2a", 0.3047, 0.8519, 0.3431], ["C", "2a", 0.303, 0.7056, 0.0964], ["C", "2a", 0.4014, 0.1056, 0.1543], ["H", "2a", 0.0118, 0.3672, 0.8414], ["H", "2a", 0.0603, 0.1679, 0.1869], ["H", "2a", 0.073, 0.0293, 0.0164], ["H", "2a", 0.0627, -0.0258, 0.4194], ["H", "2a", 0.1423, 0.3304, 0.3968], ["H", "2a", 0.2033, 0.5743, 0.1154], ["H", "2a", 0.2452, 0.7157, 0.6004], ["H", "2a", 0.2586, 0.6712, 0.3494], ["H", "2a", 0.2867, 0.7577, -0.0177], ["H", "2a", 0.3876, 0.2505, 0.2281], ["H", "2a", 0.3682, 0.1578, 0.0408], ["H", "2a", 0.4178, 0.9327, 0.6223], ["H", "2a", 0.4508, 0.8588, 0.3747], ["H", "2a", 0.4402, 0.6448, 0.1328], ["H", "2a", 0.4637, 0.5298, 0.8237], ["O", "2a", -0.0095, 0.4941, 0.2945], ["O", "2a", 0.2707, 0.1461, 0.8096], ["O", "2a", 0.2516, 0.2431, 0.4404], ["N", "2a", 0.2708, 0.9188, 0.1833]], "relaxed_in": "r²SCAN+rVV10", "starting_structure": "a measured one from the Crystallography Open Database"}, "ground_state": {"method": "r²SCAN+rVV10", "program": "dft", "energy_above_hull_meV_per_atom": 139, "magnetic_order": "none"}, "notes_on_the_results": {"notes": ["By Löwdin's projections, N's p orbital along the axis of Vzz holds 1.23 electrons, and the two across it 1.22 each on average. These counts move charge from anions to cations, so they compare only between sites with like neighbours, and to about 0.03 electron. In our tests an imbalance of under 0.2 electron followed the gradient poorly.", "Where the asymmetry is near 1, Vzz's sign and axis say little.", "The remaining notes are on the crystal's structure and ground state.", "Its volume ends 7% smaller and its cell's b ends 7% shorter than in the measured structure from which it began. The calculation leaves out thermal and zero-point expansion."]}, "run_times": {"this_property": ["r²SCAN+rVV10 single point with electric field gradients (52 atoms, 100 k-points): 19 s on 16 vCPUs (AMD EPYC).", "r²SCAN+rVV10 single point (52 atoms, 100 k-points): 37 s on 16 vCPUs (AMD EPYC).", "Together these used 15 vCPU-minutes."]}}